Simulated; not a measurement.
{"subject": "GaSb with Cd on 1.56% of the Ga sites (2.7×10²⁰ cm⁻³)", "series": ["Dopants on 1.56% of the Ga sites of GaSb (2.7×10²⁰ cm⁻³)", "Cd on Ga in GaSb"], "host": {"name": "GaSb", "space_group": "F-43m", "conventional_vectors_ang": {"a": [0.0, 0.0, -6.105], "b": [0.0, 6.105, 0.0], "c": [6.105, 0.0, 0.0]}, "about": "Its lattice was relaxed beforehand in our DFT code, with r²SCAN+rVV10.", "conduction_edge_at": "Γ", "valence_edge_at": "Γ"}, "cell": {"about": "One neutral dopant in a periodic cell with the undoped lattice, so the dopants form an ordered array, all of them substitutional, with no pairs, clusters or compensating defects. It doesn't show whether so much can be dissolved, or how much of it would be active in a real sample. In particular, one neutral dopant can't form a negative DX centre by taking another's electron.", "formula": "Ga63Sb64Cd", "nearest_dopants_apart_ang": 17.3, "vectors_ang": [[0.0, 12.209, 12.209], [12.209, 0.0, 12.209], [12.209, 12.209, 0.0]]}, "structure": {"method": "r²SCAN in VASP 6.6.1 (our patched build), on a k-mesh of 3×3×3, through Γ, with our own optimiser. PBEsol first relaxed 6 starts with no symmetry in a cell of 64 atoms: the dopant on its site, with its neighbours moved out or in, with a bond broken in either of two ways, and shaken. r²SCAN then relaxed the lowest few there, each with the symmetry that it nearly had, and the best once more with no symmetry and a bond stretched. The lowest, and up to three others that might be lower at this concentration, were then relaxed in this cell. A form with less symmetry is taken only if it's lower by about 0.03 eV. In r²SCAN, a dopant whose valence differs from the replaced atom's began with a moment, and unless one is given lost it, or was lower without it. A hybrid's own relaxation, which wasn't run, might trap a carrier that this leaves free.", "site": "Ga site, beside 4 Sb", "point_group": "-43m", "keeps_the_site's_symmetry": true, "dopant's_move_ang": 0.0, "bonds_ang": ["Sb 2.731", "Sb 2.731", "Sb 2.731", "Sb 2.731"], "the_replaced_atom's_bonds_ang": ["Sb 2.643", "Sb 2.643", "Sb 2.643", "Sb 2.643"], "atoms_near_the_dopant_ang": ["Cd 0.000 0.000 0.000", "Sb 1.576 -1.577 -1.577", "Sb 1.576 1.576 1.576", "Sb -1.577 -1.577 1.576", "Sb -1.577 1.576 -1.577"]}, "lattice_strain": {"method": "r²SCAN in VASP 6.6.1 (our patched build): the doped cell's stress, less the undoped cell's and corrected for the plane waves' cutoff and the forces left on its atoms, over the host's stiffness. This is the strain that would free the cell, to first order, averaged over the dopant's orientations. It includes the free carriers' own effect. The bands below are at the undoped lattice, and the gap's further change is the undoped host's under this strain, in r²SCAN.", "known_error": "Against measured lattices, for 17 dopants in Si, Ge, diamond, GaAs, GaSb and two oxides, the median error in the strain over the dopants' density was 0.25 Å³, or 9%, with every sign right, which passed our check. In those oxides, Nb's in SrTiO₃ was 1% too large, and Sn's in In₂O₃ 37% too small. It has no layered host.", "mean_linear_strain_percent": 0.077, "linear_strain_over_the_dopants'_density_ang3": 2.82, "gap's_further_change_eV": -0.018}, "bands": {"method": "Each method is a self-consistent run in VASP 6.6.1 (our patched build) on the structure above, with a Gaussian smearing of 0.08 eV and no spin–orbit coupling. Our own script unfolds its orbitals by projecting them on the host's Bloch states. A doped cell's band edge is where most of the weight of the host's edge state has gone, so the dopant's own states may lie in the gap beyond it. Where the dopant splits degenerate states, an edge or valley is the mean of those that fold onto one k-point of the cell. Changes are from the same cell with no dopant, and an edge's own shift is against the mean potential at the cores of the host's atoms beyond the dopant's neighbours. A share on an atom is that of the weight within all the atoms' spheres. Carriers count as free where over half of their orbital (or 35%, if that gives a whole number of them) lies on the host's few states nearest the edge, or nearly all on its nearest dozen, and the edge itself holds some. Two filled orbitals that share one such state evenly count as one. The plane waves reach 430 eV, with the PAW files Cd_GW, Ga_d_GW and Sb_GW. The undoped host's Fermi surface for that many carriers comes from fine k-meshes of its primitive cell, in the same method, at 0 K, and gives the rigid bands' values. The unfolded band's shift and slope at 4 pairs of k-points then give the values with the dopant, and those with the same carriers in a uniform background in its place. Those points lie away from the array's Bragg planes, on HSE06's surface for the nearest of 0.5, 1, 2 or 3 carriers in the cell. An ordered array also slows an orbital just by mixing in the host's states that it folds nearby, as a random alloy wouldn't. So the slope is divided by that which the same mixture of up to 14 of the nearest would have in the rigid bands. The Fermi level and the edges keep the array's repulsion between those states, except among nearly level ones, whose mean is taken. The optical mass is ne²/ε₀ωp², with ωp unscreened, so a measured plasma edge lies lower by about √ε∞. It has no enhancement by phonons. None of these functionals has the carriers' dynamical screening, which narrows a real doped crystal's gap, and only the hybrid has part of their exchange. The absorption edge is the lowest vertical transition that the carriers don't block, whether or not it's allowed, with no excitons or band tails. The band that holds no carriers is taken to shift as its edge does. The array folds host states near the valence edge onto each other, and the dopant's self-consistent potential mixes them. The scattering potential is the root-mean-square matrix element between those that first become nearly level, about 0.22 eV from the edge and 0.45 Å⁻¹ apart, times the cell's volume. Where a second band is nearly level at the same wavevector, the mean includes the element with it too, which may be zero by symmetry. In the Born approximation the rate of scattering between them goes as its square. It isn't a mobility, and says nothing of scattering between other states. It's left out where the dopant mixes them strongly with further levels.", "known_error": "The masses missed our check against measured plasma energies: for 10 pairs of host and dopant, HSE06's median error was 32%, and the meta-GGAs' 19 to 34%. In HSE06, Mo in In₂O₃ got no mass, and counts as a miss. P in Ge was within 1%, Sn in In₂O₃ about 10% too light, C in GaAs 45% too heavy, and Nb in SrTiO₃ 65% too light. Two labs' masses for Al in ZnO themselves differ by a factor of 1.8. The rise of the absorption edge, or of the Fermi level over the valence edge, missed our check: for 10 donors in oxides and GaN, HSE06's was always above the measured one, by a median of 0.24 eV, or 82%, and the meta-GGAs' by 0.23 to 0.29 eV. It had the right order in 39 of the 41 pairs of one lab's samples that differ by over 0.05 eV. The gap's narrowing by carriers missed our check: for Si in β-Ga₂O₃ and Zn in GaAs, HSE06 gave only about 12% of that inferred from measurements, and the meta-GGAs about 5%. In our tests on F in ZnO and Al in Si, a cutoff of 620 eV with finer grids moved the meta-GGAs' change of gap, Fermi level and mass by at most 1%. For Al in 54 atoms of Si, a finer k-mesh moved HSE06's by 3%, 1% and under 1%. The array's shape matters. For 147 dopants in two shapes of cell, scaled to one concentration, r²SCAN's change of gap differed by a median of 0.012 eV (28% of it), and for one in ten by over 0.04 eV, or more than its own size. Between two shapes of cell, for 120 donors and acceptors in r²SCAN, the dopant's effect on the Fermi level differed by a median of 0.006 eV (2% of its depth), and for one in ten by over 0.04 eV (9%). Its effect on the mass differed by under 4% of the mass for nine in ten. ", "r²SCAN, a meta-GGA": {"k_mesh": "3×3×3, through Γ", "spin": "It was run without spin.", "outcome": "Each dopant gives 1 free hole to the host's valence band, or 2.7×10²⁰ cm⁻³.", "gap_change_eV": -0.027, "conduction_edge": {"shift_eV": 0.03, "weight_kept_percent": 97, "on_the_dopant_percent": 0.1}, "valence_edge": {"shift_eV": 0.056, "weight_kept_percent": 96, "on_the_dopant_percent": 1.2}, "next_valleys": [{"band": "conduction", "at": "L", "from_the_edge_when_undoped_eV": 0.194, "change_eV": -0.004}, {"band": "conduction", "at": "0.81 of the way from Γ to X", "from_the_edge_when_undoped_eV": 0.558, "change_eV": -0.004}], "free_holes": {"with_the_dopant": {"fermi_level_below_the_valence_edge_eV": 0.16, "fermi_level_below_the_conduction_edge_eV": 0.639, "absorption_edge's_rise_eV": 0.269, "optical_mass_in_electron_masses": 0.303, "unscreened_plasma_energy_eV": 1.12}, "undoped_in_a_uniform_background": {"gap_change_eV": 0.0, "fermi_level_below_the_valence_edge_eV": 0.163, "absorption_edge's_rise_eV": 0.3, "optical_mass_in_electron_masses": 0.296, "unscreened_plasma_energy_eV": 1.13}, "undoped_with_rigid_bands": {"fermi_level_below_the_valence_edge_eV": 0.163, "absorption_edge's_rise_eV": 0.3, "optical_mass_in_electron_masses": 0.295, "unscreened_plasma_energy_eV": 1.13, "states_at_the_fermi_level_per_eV_cm3": 2.6e+21}, "rigid_bands'_change_with_spin_orbit_coupling": {"fermi_level's_depth_eV": 0.139, "optical_mass_percent": 25}}, "band_at_the_fermi_surface": {"slope_over_the_undoped_band's": 0.97, "at_each_pair_of_k_points": [0.98, 0.97, 0.97, 0.98], "with_only_the_seven_nearest_put_down_to_the_array": 0.97, "with_the_array's_own_slowing": 0.94, "weight_kept_percent": 93, "on_the_dopant_percent": 1.4, "mostly_in_its_shell": "p", "on_the_replaced_atom_when_undoped_percent": 0.4}, "scattering_potential_for_holes_eV_ang3": 69.0}, "TASK, a meta-GGA made for band gaps": {"k_mesh": "3×3×3, through Γ", "spin": "It was run without spin.", "outcome": "Each dopant gives 1 free hole to the host's valence band, or 2.7×10²⁰ cm⁻³.", "gap_change_eV": -0.039, "conduction_edge": {"shift_eV": 0.022, "weight_kept_percent": 97, "on_the_dopant_percent": 0.1}, "valence_edge": {"shift_eV": 0.061, "weight_kept_percent": 95, "on_the_dopant_percent": 1.3}, "next_valleys": [{"band": "conduction", "at": "L", "from_the_edge_when_undoped_eV": 0.217, "change_eV": -0.002}, {"band": "conduction", "at": "0.81 of the way from Γ to X", "from_the_edge_when_undoped_eV": 0.67, "change_eV": -0.001}], "free_holes": {"with_the_dopant": {"fermi_level_below_the_valence_edge_eV": 0.17, "fermi_level_below_the_conduction_edge_eV": 1.038, "absorption_edge's_rise_eV": 0.265, "optical_mass_in_electron_masses": 0.294, "unscreened_plasma_energy_eV": 1.14}, "undoped_in_a_uniform_background": {"gap_change_eV": 0.0, "fermi_level_below_the_valence_edge_eV": 0.175, "absorption_edge's_rise_eV": 0.309, "optical_mass_in_electron_masses": 0.286, "unscreened_plasma_energy_eV": 1.15}, "undoped_with_rigid_bands": {"fermi_level_below_the_valence_edge_eV": 0.175, "absorption_edge's_rise_eV": 0.309, "optical_mass_in_electron_masses": 0.285, "unscreened_plasma_energy_eV": 1.15, "states_at_the_fermi_level_per_eV_cm3": 2.5e+21}}, "band_at_the_fermi_surface": {"slope_over_the_undoped_band's": 0.97, "at_each_pair_of_k_points": [0.97, 0.97, 0.97, 0.97], "with_only_the_seven_nearest_put_down_to_the_array": 0.97, "with_the_array's_own_slowing": 0.94, "weight_kept_percent": 92, "on_the_dopant_percent": 1.5, "mostly_in_its_shell": "p", "on_the_replaced_atom_when_undoped_percent": 0.3}, "scattering_potential_for_holes_eV_ang3": 70.0}, "LAK, a meta-GGA made for gaps and bonding": {"k_mesh": "3×3×3, through Γ", "spin": "It was run without spin.", "outcome": "Each dopant gives 1 free hole to the host's valence band, or 2.7×10²⁰ cm⁻³.", "gap_change_eV": -0.036, "conduction_edge": {"shift_eV": 0.027, "weight_kept_percent": 97, "on_the_dopant_percent": 0.1}, "valence_edge": {"shift_eV": 0.063, "weight_kept_percent": 95, "on_the_dopant_percent": 1.4}, "next_valleys": [{"band": "conduction", "at": "L", "from_the_edge_when_undoped_eV": 0.129, "change_eV": -0.002}, {"band": "conduction", "at": "0.81 of the way from Γ to X", "from_the_edge_when_undoped_eV": 0.464, "change_eV": -0.001}], "free_holes": {"with_the_dopant": {"fermi_level_below_the_valence_edge_eV": 0.159, "fermi_level_below_the_conduction_edge_eV": 0.884, "absorption_edge's_rise_eV": 0.253, "optical_mass_in_electron_masses": 0.312, "unscreened_plasma_energy_eV": 1.1}, "undoped_in_a_uniform_background": {"gap_change_eV": -0.003, "fermi_level_below_the_valence_edge_eV": 0.164, "absorption_edge's_rise_eV": 0.291, "optical_mass_in_electron_masses": 0.302, "unscreened_plasma_energy_eV": 1.12}, "undoped_with_rigid_bands": {"fermi_level_below_the_valence_edge_eV": 0.164, "absorption_edge's_rise_eV": 0.294, "optical_mass_in_electron_masses": 0.302, "unscreened_plasma_energy_eV": 1.12, "states_at_the_fermi_level_per_eV_cm3": 2.6e+21}}, "band_at_the_fermi_surface": {"slope_over_the_undoped_band's": 0.97, "at_each_pair_of_k_points": [0.97, 0.97, 0.96, 0.97], "with_only_the_seven_nearest_put_down_to_the_array": 0.97, "with_the_array's_own_slowing": 0.93, "weight_kept_percent": 92, "on_the_dopant_percent": 1.7, "mostly_in_its_shell": "p", "on_the_replaced_atom_when_undoped_percent": 0.4}, "scattering_potential_for_holes_eV_ang3": 72.0}, "no_result": {"HSE06": "It wasn't run in this cell."}}, "run_times": ["PBEsol relaxation of a doped cell in VASP, 6 runs (64 atoms): 141 to 234 s each on 16 vCPUs (AMD EPYC).", "r²SCAN relaxation of a doped cell in VASP, 3 runs (64 to 128 atoms): 1,205 to 5,845 s each on 32 vCPUs (AMD EPYC, Intel Xeon).", "r²SCAN bands of the doped cell in VASP (128 atoms): 4,181 s on 32 vCPUs (Intel Xeon).", "r²SCAN bands of the undoped cell in VASP (128 atoms): 14,123 s on 32 vCPUs (Intel Xeon).", "r²SCAN bands of the undoped cell with carriers in a uniform background in VASP (128 atoms): 8,638 s on 32 vCPUs (AMD EPYC).", "TASK bands of the doped cell in VASP (128 atoms): 8,916 s on 32 vCPUs (AMD EPYC).", "TASK bands of the undoped cell in VASP (128 atoms): 7,099 s on 32 vCPUs (AMD EPYC).", "TASK bands of the undoped cell with carriers in a uniform background in VASP (128 atoms): 3,866 s on 32 vCPUs (AMD EPYC).", "LAK bands of the doped cell in VASP (128 atoms): 6,154 s on 32 vCPUs (AMD EPYC).", "LAK bands of the undoped cell in VASP (128 atoms): 6,233 s on 32 vCPUs (AMD EPYC).", "LAK bands of the undoped cell with carriers in a uniform background in VASP (128 atoms): 4,467 s on 32 vCPUs (Intel Xeon).", "r²SCAN stress of the doped cell in VASP (128 atoms): 7,230 s on 60 vCPUs (Intel Xeon).", "r²SCAN stress of the undoped cell in VASP (128 atoms): 9,825 s on 60 vCPUs (Intel Xeon)."]}